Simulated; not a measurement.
{"formula": "NH4Ga(NH3)F4", "space_group": "C2/m", "property": "Seebeck coefficient against doping and temperature", "of": {"carriers": "electrons"}, "method": {"name": "Boltzmann equation at a constant relaxation time, on HSE06's bands with spin–orbit coupling, as our own script fitted them to its levels and r²SCAN's", "program": "The DFT code and BoltzTraP2 26.3.1", "known_error": "In our only tests with gaps over 1 eV in r²SCAN, on three oxides and TiCoSb, whose gaps reach 2.2 eV, it fell short of all 14 measured coefficients, typically by a third."}, "notes": ["BoltzTraP2 interpolated the bands from 254 k-points that symmetry leaves distinct, and misses further points near the edges by about 1 meV.", "Each mass is that of one parabolic band with as many electrons and the same conductivity or Seebeck coefficient.", "The values without an axis are for grains of all orientations side by side. In so low a symmetry the axes are the conductivity's principal ones, which are found anew at each doping and temperature.", "While one sign of carrier conducts, the coefficient depends on how the relaxation time changes with energy, and not on its length. The second set of values has scattering in proportion to the density of states, which in doped crystals missed measurements by more, nearly always falling short, and sometimes had the wrong sign.", "The highest power factor is sought among the dopings of 10¹⁷ to 10²¹ per cm³ that give the coefficient the carriers' own sign, and leave the Fermi level within 0.5 eV of the gap.", "Doping only moves the Fermi level in the static crystal's bands, which is crude at 10²¹ per cm³. Phonon drag and polarons are left out, and whether the crystal can be so doped or so heated isn't calculated.", "The remaining notes are on the crystal's structure and ground state.", "The gap in r²SCAN+rVV10 is typically 20 to 30% too narrow, by our tests."], "caution": "Some of these results are doubtful; see the notes after them.", "values": {"net_doping_per_cm3": [1e+18, 1e+19, 1e+20, 1e+21], "seebeck_coefficient_microvolt_per_K": {"300 K": [-407, -216, -70, null], "600 K": [-497, -301, -126, null], "900 K": [-550, -353, -168, null]}, "seebeck_coefficient_with_scattering_by_density_of_states_microvolt_per_K": {"300 K": [-358, -173, -46, null], "600 K": [-449, -255, -91, null], "900 K": [-501, -305, -127, null]}, "seebeck_coefficient_by_axis_microvolt_per_K": {"best conducting": {"300 K": [-407, -216, -70, null], "600 K": [-497, -301, -126, null], "900 K": [-550, -353, -168, null]}, "second": {"300 K": [-407, -216, -70, null], "600 K": [-497, -301, -126, null], "900 K": [-550, -353, -168, null]}, "third": {"300 K": [-407, -216, -70, null], "600 K": [-497, -301, -126, null], "900 K": [-550, -353, -169, null]}}, "conductivity_over_relaxation_time_1e18_per_ohm_m_s": {"300 K": [0.055, 0.54, 5.3, null], "600 K": [0.054, 0.53, 5.2, null], "900 K": [0.052, 0.52, 5.1, null]}, "conductivity_over_relaxation_time_by_axis_1e18_per_ohm_m_s": {"best conducting": {"300 K": [0.057, 0.57, 5.5, null], "600 K": [0.056, 0.56, 5.4, null], "900 K": [0.055, 0.55, 5.4, null]}, "second": {"300 K": [0.053, 0.53, 5.2, null], "600 K": [0.052, 0.52, 5.1, null], "900 K": [0.051, 0.51, 5.0, null]}, "third": {"300 K": [0.053, 0.53, 5.2, null], "600 K": [0.052, 0.52, 5.1, null], "900 K": [0.051, 0.51, 5.0, null]}}, "fermi_level_above_the_conduction_band_bottom_eV": {"300 K": [-0.06, 0.01, 0.15, null], "600 K": [-0.17, -0.04, 0.13, null], "900 K": [-0.3, -0.12, 0.11, null]}, "conductivity_mass_in_electron_masses": {"300 K": [0.52, 0.52, 0.53, null], "600 K": [0.53, 0.53, 0.54, null], "900 K": [0.54, 0.54, 0.55, null]}, "seebeck_mass_in_electron_masses": {"300 K": [0.51, 0.51, 0.52, null], "600 K": [0.51, 0.51, 0.52, null], "900 K": [0.52, 0.52, 0.52, null]}, "highest_power_factor_over_relaxation_time_1e10_W_per_m_K2_s": {"300 K": 3.0, "600 K": 8.3, "900 K": 15}, "doping_at_that_power_factor_per_cm3": {"300 K": 3e+19, "600 K": 9e+19, "900 K": 2e+20}, "seebeck_coefficient_at_that_power_factor_microvolt_per_K": {"300 K": -130, "600 K": -131, "900 K": -134}, "gap_of_these_bands_eV": 7.33}, "structure": {"cell": {"a": 10.139, "b": 6.488, "c": 7.386, "beta": 115.85}, "sites": [["Ga", "2a", 0, 0, 0], ["Ga", "2c", 0, 0, 0.5], ["N", "4i", 0.2115, 0, 0.0472], ["N", "4i", 0.376, 0, 0.6507], ["H", "4i", 0.2214, 0, 0.916], ["H", "4i", 0.4045, 0, 0.5351], ["H", "4i", 0.4636, 0, 0.7898], ["H", "8j", 0.1868, 0.3731, 0.3589], ["H", "8j", 0.2353, 0.3741, 0.8701], ["F", "4g", 0, 0.2862, 0], ["F", "4i", 0.0777, 0, 0.3018], ["F", "8j", 0.1355, 0.2061, 0.6455]], "relaxed_in": "r²SCAN+rVV10", "starting_structure": "a calculated one from the Materials Project"}, "ground_state": {"method": "r²SCAN+rVV10", "program": "dft", "energy_above_hull_meV_per_atom": 5, "magnetic_order": "none"}, "notes_on_the_results": {"notes": ["The bands are r²SCAN's, corrected by a fit to HSE06's own levels at 38 k-points. Near the edges the fit misses a point that is left out of it by about 2 meV, on average.", "The bands have a gap of 7.33 eV, against a gap of 6.07 eV in r²SCAN with spin–orbit coupling.", "Within 0.3 eV of their bottom, the conduction bands have minima at Γ (one valley).", "A null Seebeck coefficient at one doping is where the Fermi level would lie over 0.5 eV beyond the gap, which wasn't calculated."]}, "run_times": {"this_property": ["r²SCAN single point (28 atoms, 45 k-points): 9 s on 4 vCPUs (AMD EPYC).", "r²SCAN single point (28 atoms, 180 k-points): 9 s on 16 vCPUs (AMD EPYC).", "r²SCAN single point with band energies, 2 runs (28 atoms, 45 k-points): 6 s (bands at 27 k-points) and 9 s (bands at 106 k-points) on 16 vCPUs (AMD EPYC).", "r²SCAN single point with band energies (28 atoms, 45 k-points, bands at 15 k-points): 12 s on 4 vCPUs (AMD EPYC).", "r²SCAN+SOC single point with band energies, 6 runs (28 atoms, 45 k-points): from 9 s (bands at 8 k-points) to 29 s (bands at 107 k-points) on 16 vCPUs (AMD EPYC), summing to 1.7 min.", "Gaussian-process model of a hybrid's correction to the bands, 3 runs: 1 to 2 s each on 4 vCPUs (Intel Xeon), summing to 4 s.", "HSE06+SOC single point with band energies, 2 runs (28 atoms, 18 k-points, light settings): 78 s (bands at 12 k-points) and 2.0 min (bands at 18 k-points) on 16 vCPUs (AMD EPYC).", "BoltzTraP2, band interpolation and Boltzmann transport (28 atoms, 7 bands, 254 irreducible k-points): 5 s on 4 vCPUs (Intel Xeon).", "BoltzTraP2, band interpolation and search for valleys (28 atoms, 7 bands, 254 irreducible k-points): 4 s on 4 vCPUs (Intel Xeon).", "Together these used 89 vCPU-minutes."]}}